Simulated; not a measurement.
{"formula": "SrPt0.5Cu1.5Sb2", "space_group": "P4/nmm", "property": "random alloy", "of": {"alloy": "Sr(Pt1-xCux)2Sb2", "x": 0.75}, "method": {"name": "r²SCAN on a special quasirandom cell of 50 atoms, at 0 K and without the entropy of mixing", "program": "The DFT code, and icet 4.0 for the arrangement", "known_error": "We have no test on such alloys, and in our tests on eight alloys of two metals, the mixing energy missed the measured or fitted one by 17 meV per atom on average, and by 48 in Cu–Au."}, "notes": ["Neither end member was found to have moments, and the cell was calculated without spin.", "The distances are means over each shared site's 4 or 5 nearest atoms in the structure that is given, and leave out any bond that the cell has formed since.", "Pt is spread evenly over 2 kinds of site, though real atoms may prefer one.", "The formation energy is relative to fcc Sr (ferromagnetic in r²SCAN, unlike the real metal; the moments lower that metal by about 8 meV per Sr atom), fcc Cu, fcc Pt and rhombohedral Sb."], "caution": "Some of these results are doubtful; see the notes after them.", "structure": {"origin_choice": 2, "cell": {"a": 4.611, "c": 10.674}, "sites": [["Sr", "2c", 0.25, 0.25, 0.2402], [{"Pt": 0.25, "Cu": 0.75}, "2a", 0.75, 0.25, 0], [{"Pt": 0.25, "Cu": 0.75}, "2c", 0.25, 0.25, 0.6299], ["Sb", "2b", 0.75, 0.25, 0.5], ["Sb", "2c", 0.25, 0.25, 0.8736]], "relaxed_in": "r²SCAN", "starting_structure": "one between the relaxed SrPt2Sb2 and SrCu2Sb2, both begun in the structure of SrPt2Sb2, which is a calculated one from the Materials Cloud three-dimensional crystals database, as copied in the data set Massive Atomic Diversity"}, "values": {"mixing_energy_meV_per_atom": 4.2, "interaction_parameter_eV_per_shared_site": 0.056, "formation_energy_eV_per_atom": -0.585, "density_g_per_cm3": 7.67, "volume_Å3_per_atom": 22.69, "volume_above_vegards_law_percent": 0.1, "mean_lengths_of_the_given_structures_bonds_Å": {"Pt–Sb": 2.7, "Cu–Sb": 2.67}}, "ground_state": {"method": "r²SCAN", "program": "dft", "energy_above_hull_meV_per_atom": 75}, "notes_on_the_results": {"notes": ["The cell didn't keep the structure that is given, since the atoms of one kind of site moved 0.24 Å together, so its values are those of a distorted form.", "By a learned potential, SrPt2Sb2 would distort in this structure and gain 24 meV per atom. Its energy and volume leave that out, while the alloy's cell was free to distort, so the mixing energy may be too low, and the departure from Vegard's law may be the distortion's.", "By a learned potential, SrCu2Sb2 would distort in this structure and gain 3 meV per atom. Its energy and volume leave that out, while the alloy's cell was free to distort, so the mixing energy may be too low, and the departure from Vegard's law may be the distortion's.", "Among measured and predicted phases the hull is of SrCuSb (P6_3/mmc), PtSb2 (Pa-3) and Cu, and lies 71 meV per atom below the end members in this structure, from which the mixing energy is taken.", "The mixing energy takes the end members on the cell's own k-points, and would be 4.3 meV per atom with them on their usual meshes. In our tests on small cells of metals, the k-points left errors of up to 4 meV per atom in the mixing energy.", "The structure is the supercell's average, in SrPt2Sb2's symmetry, and the atoms lie up to 0.32 Å from its sites. A learned potential took the relaxation's first steps, and DFT finished it."]}, "run_times": {"this_property": ["r²SCAN single point, 8 runs (10 atoms): from 5 s (144 k-points, light settings) to 27 s (144 k-points, spin-polarised, light settings) on 4 vCPUs (AMD EPYC), summing to 91 s.", "r²SCAN single point, 3 runs (20 atoms, 72 k-points, spin-polarised, light settings): 11 s each on 16 vCPUs (AMD EPYC), summing to 33 s.", "r²SCAN relaxation (10 atoms, 192 k-points, 4 steps): 8 s on 16 vCPUs (AMD EPYC).", "r²SCAN single point with band energies (10 atoms, 196 k-points, bands at 121 k-points): 11 s on 16 vCPUs (AMD EPYC).", "r²SCAN single point with density of states (10 atoms, 72 k-points, 576-point k-mesh for the density of states): 10 s on 4 vCPUs (AMD EPYC).", "r²SCAN+SOC single point with density of states (10 atoms, 72 k-points, 576-point k-mesh for the density of states): 22 s on 16 vCPUs (AMD EPYC).", "The learned potential PET-MAD, first guess at the structure, which DFT may not use (10 atoms): 20 s on 4 vCPUs (AMD EPYC).", "r²SCAN single point, 8 runs: from 9 s (10 atoms, 144 k-points, light settings) to 36 s (20 atoms, 72 k-points, spin-polarised, light settings) on 4 vCPUs (AMD EPYC), summing to 2.4 min.", "r²SCAN single point, 5 runs: from 16 s (20 atoms, 72 k-points, spin-polarised, light settings) to 3.4 min (50 atoms, 96 k-points) on 16 vCPUs (AMD EPYC), summing to 5.3 min.", "r²SCAN relaxation, 2 runs: 7 s (10 atoms, 192 k-points, 4 steps) and 3.5 min (50 atoms, 36 k-points, 6 steps) on 16 vCPUs (AMD EPYC).", "r²SCAN single point with band energies (10 atoms, 196 k-points, bands at 121 k-points): 13 s on 16 vCPUs (AMD EPYC).", "The learned potential PET-MAD, relaxations of the shaken end members, with the choice of their supercell (50 atoms): 63 s on 4 vCPUs (Intel Xeon).", "icet and the learned potential PET-MAD, search for a special quasirandom structure, and its relaxation to start DFT from (50 atoms): 52 s on 4 vCPUs (Intel Xeon).", "Together these used 3.2 vCPU-hours.", "Of these, the runs added for a random alloy's supercell (methods run: r²SCAN, a learned potential) used 3.1 vCPU-hours.", "A calculation may also rest on runs that weren't added for it.", "Its runs, timed or not, include those on its pure end members."]}}